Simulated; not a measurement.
{"formula": "Sb2Te3", "space_group": "C2/m", "property": "point defect", "of": {"defect": "Te on Sb's site", "site": ["Sb", "4i", 0.2352, 0, 0.6837]}, "method": {"name": "r²SCAN+rVV10 supercell at one k-point, searched from several starting structures in PBEsol, corrected for its size, and set against HSE06's band edges", "program": "VASP 6.6.1, with our DFT code for the band edges and the permittivity, and pydefect 0.10.1 for the correction", "known_error": "This sort of defect wasn't checked systematically, but donors' levels deeper than 0.1 eV were 0.4 eV from measured ones on average, and anion vacancies' 0.6 eV; formation energies were 0.5 eV off for Schottky and Frenkel pairs, nearly all in halides, and a like calculation of neutral oxygen vacancies was 0.8 eV off."}, "notes": ["Charges from +1 to −1 were calculated, in a supercell of 50 atoms whose images lie 10.2 Å apart. There, at one mean-value k-point, away from Γ, VASP relaxed ten defect structures with PBEsol, and then, with r²SCAN+rVV10, the best at each charge that the defect held. A relaxation stops, often at its first step in the second functional, once it is predicted to gain under 4 meV more in the first or 8 meV in the second, and that gain is counted. One that runs out of steps may have up to 50 meV left. The size correction (after Kumagai and Oba) uses a static permittivity of 17 to 183 by axis, from our DFT code's perturbation theory with r²SCAN. That functional gives this crystal a direct gap of only 0.43 eV, so the permittivity is a rough one, from a coarse k-mesh that avoids the points of high symmetry. Of two sites it is on the one that is lowest at a charge of +1, by 0.15 eV in PBEsol. Its other charges were started only there, and on another site its levels may differ.", "Only the nearest neighbours are listed, so longer bonds may be left out.", "The remaining notes are on the crystal's structure and ground state.", "Without spin–orbit coupling, a narrow gap in r²SCAN+rVV10 of a compound of Sb, Te, Hg or Tl can be too wide as well as too narrow.", "With spin–orbit coupling a gap in r²SCAN+rVV10 is usually too narrow, so it needn't be nearer the real one than the gap without."], "values": {"host_band_gap_eV": 0.52, "stable_charges": [1, -1], "transition_levels": [{"charges": "+1/-1", "above_valence_band_eV": 0.37, "below_conduction_band_eV": 0.15}], "formation_energy_with_fermi_level_at_valence_band_top_eV": {"+1": 0.2, "-1": 0.94}, "formation_energy_with_fermi_level_in_mid_gap_eV": 0.46, "growth_for_these_energies": {"favours_the_defect": "most", "chemical_potentials_from_elements_at_0_K_eV": {"Te": 0.0, "Sb": -0.24}, "in_equilibrium_with": ["elemental Te"]}}, "structure": {"cell": {"a": 15.457, "b": 4.247, "c": 10.175, "beta": 95.4}, "sites": [["Sb", "4i", 0.0185, 0, 0.2855], ["Sb", "4i", 0.2352, 0, 0.6837], ["Te", "4i", 0.1698, 0, 0.1454], ["Te", "4i", 0.3638, 0, 0.5035], ["Te", "4i", 0.427, 0, 0.1381]], "relaxed_in": "r²SCAN+rVV10", "starting_structure": "a calculated one from the Materials Project"}, "ground_state": {"method": "r²SCAN+rVV10", "program": "our DFT code", "energy_above_hull_meV_per_atom": 35, "magnetic_order": "none"}, "notes_on_the_results": {"notes": ["Aligned by the mean electrostatic potential, HSE06's valence-band top lies 0.12 eV below r²SCAN+rVV10's, and its conduction-band bottom 0.09 eV above r²SCAN+rVV10's, whose gap is 0.30 eV with the supercell's settings. These values leave out spin–orbit coupling, which narrows the ground state's gap by 0.11 eV. Unless it is said below, a deep level stays put while those edges move, so its depth changes by that edge's shift.", "The level (+1/−1) takes more than one electron at once (negative U), and there the charge 0 lies 0.15 eV higher by a hydrogen-like estimate.", "At a charge of +1, it has 5 Te at 3.00 to 3.05 Å, where Sb had 5 Te at 2.83 to 3.15 Å, and lies 0.3 Å off the site. At a charge of −1, it has 5 Te at 2.96 to 3.43 Å and 1 Sb at 3.29 Å, where Sb had 5 Te at 2.83 to 3.15 Å.", "These energies put the crystal 5 meV per atom above its competing phases of other formulas, which is within the functional's error, so it is taken as level with them, which narrows the chemical potentials' range or fixes them.", "The remaining notes are on the crystal's structure and ground state.", "The crystal lies 35 meV per atom above another structure of this formula, a measured one (COD 9007590) in space group R-3m, whose strongest bonds, judged by their lengths, form layers."]}, "run_times": {"this_property": ["Our DFT code, r²SCAN single point, 2 runs (10 atoms): 9 s (36 k-points) and 16 s (120 k-points) on 4 vCPUs (AMD EPYC).", "Our DFT code, r²SCAN single point with band energies, 4 runs (10 atoms, 81 k-points): from 7 s (bands at 68 k-points) to 13 s (bands at 132 k-points) on 16 vCPUs (AMD EPYC), summing to 39 s.", "Our DFT code, r²SCAN single point with band energies, 3 runs (10 atoms): from 7 s (60 k-points, bands at 4 k-points) to 18 s (81 k-points, bands at 30 k-points) on 4 vCPUs (AMD EPYC), summing to 38 s.", "Our DFT code, HSE06 single point with band energies (10 atoms, 60 k-points, bands at 11 k-points): 5.7 min on 16 vCPUs (AMD EPYC).", "Our DFT code, r²SCAN DFPT permittivity and Born charges with their ground state (10 atoms, 30 k-points): 2.9 min on 16 vCPUs (AMD EPYC).", "Our DFT code, r²SCAN DFPT Γ-point phonons with their ground state (10 atoms, 30 k-points): 6.9 min on 16 vCPUs (AMD EPYC).", "pydefect, finite-size charge corrections, 9 runs: 2 to 3 s each on 4 vCPUs, summing to 21 s.", "Its runs, timed or not, include those on the perfect crystal, and any on an element, but not those behind its hull of competing phases."]}}